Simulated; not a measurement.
{"step": "Si(CH3)3(OH)* → Si(CH3)3* + OH*", "face": "Ru(0001)", "about": "Part of a network of reactions for the thermal atomic layer deposition of Ru on itself. The slab was cut from the crystal at rev-vdW-DF2's lattice (a = 2.711, c = 4.276 Å), and is 6.4 Å thick, with its lowest 50% of atoms held. In rev-vdW-DF2's tests of this slab with Cl, CO and an adatom, a finer k-mesh than the energies' moved an energy of adsorption by up to 0.01 eV (0.5%), a wider cell (where the site was the same) by 0.01 eV (0.6%), and more held layers by 0.07 eV (3.3%), where the percentages are of those energies' mean size.", "method": "Plane-wave PAW DFT in our DFT code. rev-vdW-DF2 made the structures and vibrations, from starts that learned potentials proposed, and r²SCAN+rVV10, optB88-vdW and RPBE are single points on those structures. optB88-vdW is close kin to rev-vdW-DF2, so their agreement shows little, and RPBE has no dispersion, so it binds large fragments too weakly. A star marks what is adsorbed. Each fragment is alone in its cell on a clean face, where a film that grows is crowded and rough. Energies are electronic, with no zero-point energy unless they say so. The slab is Ru64, with its lowest 32 atoms held, in a cell of 1.02 nm² by 25 Å, with a dipole correction. Its k-mesh is 2×2 shifted for structures and 3×3 shifted for energies, which are extrapolated from a Gaussian smearing of 0.2 eV. Each energy had a search for lower electronic states. rev-vdW-DF2's also tested for a magnet, and the other methods have spin only where it found one. Wavenumbers are with the slab held still, so by the reduced mass the stretch of a bond to one of its atoms is too low, by up to about half where that atom is much the lighter. Reactants and products are each at their lowest found, and apart, from runs that aren't among those timed here. For a metal complex that any cycle doses, a whole silane, H2, O2, O3 and N2O, that is only among the forms in which it lands from the gas. Free molecules and solids were relaxed in rev-vdW-DF2 too, in cells and meshes of their own, and each method has one cutoff for them and the slab. Atoms count as bonded within 1.22 times the sum of their covalent radii plus 0.1 Å, and hollows of different stacking aren't told apart.", "search": "The learned potential PET-MAD began 18 scans and 40 guesses with the bonds half made, and refined the lowest, which it also tried at 24 other places. Another learned potential climbed from 32 copies of the lowest tops. DFT tried 2 of the lowest paths, and a lower one may exist. Moves between sites and conformers are taken to be faster than the step. One calculator jumped between all these structures, which is the likely cause of any warning on its trajectory's energy.", "known_errors": ["Against 15 barriers of small molecules on Ru, Rh, Ir and NiAl, derived from measurements (three are those of functionals that match molecular beams, one of them RPBE), the mean absolute error was 0.41 eV (46% of the mean size) in rev-vdW-DF2, 0.50 (55%) in r²SCAN+rVV10, 0.35 (39%) in optB88-vdW and 0.16 (18%) in RPBE. On average rev-vdW-DF2 put the 7 from the gas 0.56 eV (77%) too low, the 5 splittings on the surface 0.29 eV (31%) too low and the 3 recombinations 0.28 eV (22%) too high. In rev-vdW-DF2, 29 differences between them of over 0.2 eV (0.87 on average) were 58% off, and 86% had the right sign. So rev-vdW-DF2 missed our pass mark (0.2 eV and 25%, with differences under 50% off and 85% right in sign). RPBE met it. Trends between faces are barely tested. No measured case had a halogen, a precursor or a large ligand, or was on Mo or a silicide.", "A random 162 steps were searched again on PET-MAD alone, about three times as hard and from another seed. In rev-vdW-DF2 its top was over 0.1 eV lower (about 14% of a typical barrier) in 24, and that much higher in 11. Only 10 of the lower ones were converged saddles that lead to the products, and those were at most 0.5 eV lower.", "As a test of the program alone, VASP made r²SCAN+rVV10 single points on the same structures for 1099 steps of smaller fragments without spin. Its barriers differed from our DFT code's by a mean 0.004 eV (0.6% of their mean size), and by at most 0.03."], "outcome": "The top is a saddle that was converged on DFT's forces, with a negative curvature along its mode. DFT relaxations from its two sides gave the structures before and after it. Those could stop at 0.05 eV/Å, so either may be a shelf and no true minimum.", "top_above_the_reactants_eV": {"rev-vdW-DF2": 1.08, "r²SCAN+rVV10": 1.14, "optB88-vdW": 1.14, "RPBE": 1.47, "range": "0.39 eV, 32% of their mean size (0.06 eV without RPBE)"}, "top_above_the_free_molecule_eV": {"rev-vdW-DF2": 0.18, "r²SCAN+rVV10": 0.04, "optB88-vdW": 0.16, "RPBE": 1.55, "range": "1.51 eV, 313% of their mean size (0.14 eV without RPBE)", "signs": "agree"}, "reaction_energy_eV": {"rev-vdW-DF2": 0.01, "r²SCAN+rVV10": -0.13, "optB88-vdW": 0.23, "RPBE": 0.64, "range": "0.77 eV, 305% of their mean size (0.36 eV without RPBE)", "signs": "differ"}, "rates": {"about": "By transition-state theory, at kT/h over the highest in free energy of the top and the two sides, with no tunnelling, diffusion or count of equivalent paths. Where two fragments meet, a constant is per site, and is to be multiplied by both coverages. The adsorbate's atoms vibrate harmonically on a rigid slab, with imaginary modes and those under 50 cm⁻¹ raised to that, which understates the entropy of what is loosely bound.", "°C": [200, 300, 400], "forward": {"rev-vdW-DF2_zero_point_change_to_the_top_eV": -0.04, "rev-vdW-DF2_prefactor_over_the_top_at_300_°C_per_s": "5.8e+11", "log10_rate_constant_per_s": {"rev-vdW-DF2": [0.7, 2.6, 4.0], "r²SCAN+rVV10": [0.0, 2.1, 3.5], "optB88-vdW": [0.0, 2.1, 3.5], "RPBE": [-3.5, -0.8, 1.1], "range": [4.2, 3.4, 2.9], "range_without_RPBE": [0.7, 0.5, 0.5]}}, "backward": {"rev-vdW-DF2_zero_point_change_to_the_top_eV": 0.03, "rev-vdW-DF2_prefactor_over_the_top_at_300_°C_per_s": "2.7e+13", "log10_rate_constant_per_s": {"rev-vdW-DF2": [1.6, 3.7, 5.2], "r²SCAN+rVV10": [-0.5, 2.0, 3.7], "optB88-vdW": [3.4, 5.2, 6.4], "RPBE": [4.3, 5.9, 7.0], "range": [4.8, 3.9, 3.3], "range_without_RPBE": [3.9, 3.2, 2.7]}}, "from_the_gas": {"about": "Of an ideal gas that is trapped at every collision, and then either leaves or takes this step, on 15 sites a nm².", "collisions_per_site_and_s_at_10_Pa": [8500.0, 7700.0, 7100.0], "log10_chance_per_collision": {"rev-vdW-DF2": [-6.8, -6.4, -6.1], "r²SCAN+rVV10": [-5.3, -5.1, -5.0], "optB88-vdW": [-6.6, -6.2, -5.9], "RPBE": [-21.4, -18.5, -16.3], "range": [16.1, 13.4, 11.3], "range_without_RPBE": [1.5, 1.3, 1.1]}}}, "in_rev-vdW-DF2": {"apart": {"Si(CH3)3(OH)*": "O to 1 Ru", "Si(CH3)3*": "C to 1 Ru (×2); Si to 3 Ru", "OH*": "O to 3 Ru"}, "along_the_path": {"before": {"eV_against_the_top_on_the_structures_mesh": -1.02, "parting_Si5–O14_Å": 1.72, "bonded": "O to 1 Ru"}, "top": {"eV_against_the_top_on_the_structures_mesh": 0.0, "parting_Si5–O14_Å": 1.94, "bonded": "Si to 1 Ru; O to 2 Ru"}, "after": {"eV_against_the_top_on_the_structures_mesh": -0.89, "parting_Si5–O14_Å": 3.46, "bonded": "Si to 3 Ru; C to 1 Ru; O to 2 Ru"}}, "at_the_top": {"bonds_to_the_slab_Å": {"Si5–Ru(s)": [2.78], "O14–Ru(s)": [2.24, 2.24]}, "own_bonds_Å": {"C1–Si5": 1.89, "Si5–C6": 1.89, "Si5–C10": 1.95, "Si5–O14": 1.94}, "bader_charge_e": -0.17, "bader_charges_e": {"C1": -0.69, "Si5": 2.49, "C6": -0.69, "C10": -0.62, "O14": -1.23}, "work_function_eV": {"clean": 5.3, "with_it": 4.6}, "d_band_centre_of_the_bonded_atoms_when_clean_eV": -1.46, "largest_move_of_a_slab_atom_Å": 0.06, "wavenumbers_cm-1": "117i 36 51 85 100 109 118 120 185 223 258 264 288 318 407 552 560 611 637 660 671 755 787 807 817 869 1152 1239 1247 1358 1360 1397 1398 1401 1410 2852 2922 2925 2930 2954 2992 2993 3006 3008 3440", "structure_Å": "C1 0.00 0.00 3.68; H2 -0.90 0.27 3.10; H3 -0.03 0.58 4.62; H4 -0.08 -1.07 3.94; Si5 1.58 0.42 2.73; C6 3.15 0.02 3.70; H7 3.17 0.60 4.63; H8 3.24 -1.05 3.96; H9 4.05 0.28 3.11; C10 1.56 2.36 2.90; H11 0.66 2.84 2.48; H12 2.47 2.85 2.50; H13 1.55 2.50 4.00; O14 1.59 -1.29 1.81; H15 1.59 -2.09 2.39; Ru(s) 1.60 1.09 0.03; Ru(s) 2.93 -1.28 0.02; Ru(s) 0.26 -1.28 0.02"}}, "notes": ["Si(CH3)3(OH)* is taken as it lands from the gas, with no full bond from its Si to the slab. A form with one may be much lower, and may be the one in which it lands on another face."], "run_times": ["a search for a fragment's poses with the learned potential PET-MAD (79 atoms): 775 s on 16 vCPUs (AMD EPYC).", "a search for a step's saddles with the learned potential PET-MAD (79 atoms): 2,149 s on 16 vCPUs (AMD EPYC).", "rev-vdW-DF2 search for a saddle and its ends in our DFT code, with the learned potential PET-MAD choosing the steps, 2 runs (79 atoms): 740 to 1,041 s each on 16 vCPUs (AMD EPYC).", "rev-vdW-DF2 relaxation of a slab in our DFT code (64 atoms): 29 s on 16 vCPUs (AMD EPYC).", "rev-vdW-DF2 single point on a slab in our DFT code, with a search for lower electronic states, 3 runs (64 to 79 atoms): 18 to 319 s each on 16 vCPUs (AMD EPYC).", "r²SCAN+rVV10 single point on a slab in our DFT code, with a search for lower electronic states, 2 runs (64 to 79 atoms): 115 to 791 s each on 16 vCPUs (AMD EPYC, Intel Xeon).", "optB88-vdW single point on a slab in our DFT code, with a search for lower electronic states, 2 runs (64 to 79 atoms): 35 to 62 s each on 16 vCPUs (AMD EPYC).", "RPBE single point on a slab in our DFT code, with a search for lower electronic states, 2 runs (64 to 79 atoms): 31 to 96 s each on 16 vCPUs (AMD EPYC, Intel Xeon).", "searches for saddles and their ends with a learned potential, and not DFT (79 atoms): 15 s on one shared H100.", "rev-vdW-DF2 force constants of an adsorbate by finite differences in our DFT code, 3 runs (79 atoms): 540 to 1,267 s each on 16 vCPUs (AMD EPYC, Intel Xeon)."]}